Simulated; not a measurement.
{"formula": "NaRa2AmO6", "space_group": "Fm-3m", "property": "refractive index and optical absorption", "method": {"name": "r²SCAN with spin–orbit coupling, by independent particles, with the shift that would give HSE06's gap without the coupling, and without excitons, local fields or phonons", "program": "dft", "known_error": "In our tests it missed 15 measured gaps of compounds of Tl, Pb or Bi by 0.4 eV on average, mostly too low, and eight refractive indices were 4% too high."}, "notes": ["Each transition is smeared by 0.1 eV, which limits how well an onset is placed.", "The remaining notes are on the crystal's structure and ground state.", "Nearly all the compounds of Am and Ra from which the hull is built are copies of like elements' compounds, so a missing competing phase is likelier than usual.", "In our tests against measurement, r²SCAN bound trivalent americium too weakly, by about 0.8 eV for each Am atom, and tetravalent by 0.4. So it can make americium divalent where it really isn't.", "The gap in r²SCAN is typically 20 to 30% too narrow, by our tests."], "caution": "Some of these results are doubtful; see the notes after them.", "values": {"refractive_index_at_long_wavelengths": 2.0, "electronic_permittivity": 4.01, "refractive_index_at_589_nm": 2.05, "abbe_number": 29, "onset_of_direct_absorption_at_1_per_μm_eV": 3.77, "onset_above_band_gap_eV": 0.01, "onset_of_direct_absorption_at_10_per_μm_eV": 4.76, "direct_absorption_at_589_nm_per_μm": 0, "efficiency_of_an_ideal_solar_cell_0.5_μm_thick_by_direct_absorption_percent": 0.2}, "structure": {"cell": {"a": 8.618}, "sites": [["Na", "4a", 0, 0, 0], ["Ra", "8c", 0.25, 0.25, 0.25], ["Am", "4b", 0.5, 0.5, 0.5], ["O", "24e", 0.2702, 0, 0]], "relaxed_in": "r²SCAN", "starting_structure": "a guess, made by putting other elements into another crystal's structure, with its cell estimated from like compounds, by learned potentials and a fit to DFT's volumes"}, "ground_state": {"method": "r²SCAN", "program": "dft", "energy_above_hull_meV_per_atom": 7, "magnetic_order": "none"}, "notes_on_the_results": {"notes": ["Every transition is moved up by 2.09 eV, which without the coupling would make the least direct gap 3.71 eV, as in HSE06. The coupling widens r²SCAN's least direct gap by 0.05 eV, to 1.68 eV, which the shift makes 3.77 eV. It widens r²SCAN's band gap by 0.05 eV, and the same change turns the 3.71 eV in HSE06 into 3.76 eV.", "Up to 11 eV, the mean ε₂, smoothed by 0.1 eV, has peaks of 4.2 at 5.1 eV, 2.9 at 6.4 eV, 6.5 at 7.6 eV and 5.9 at 8.8 eV.", "Without the coupling, by the same functional and shift, absorption would reach 1 per μm at 4.37 eV, which is 0.66 eV above its band gap of 3.71 eV; the index at 589 nm would be 2.06; the Abbe number would be 28.1; a film's efficiency would be 0.0%.", "The shift exceeds the unshifted direct gap with the coupling, so the strength of the absorption near the edge is uncertain. r²SCAN misplaces the f levels of Am, so the transitions from or to them are unreliable.", "HSE06's own gap with the coupling is 3.29 eV, where this spectrum takes 3.76.", "The remaining notes are on the crystal's structure and ground state.", "The crystal lies 7 meV per atom above another structure of this formula, one built by analogy with a form of NaBa₂UO₆, in space group Fm-3m too but with its atoms arranged differently."]}, "run_times": {"this_property": ["HSE06 single point with band energies (10 atoms, 4×4×4 k-mesh, bands at 2 k-points): 2.7 min on 16 vCPUs (Intel Xeon).", "r²SCAN+SOC single point with band energies (10 atoms, 4×4×4 k-mesh, with a search for the band edges over many further k-points): 34 s on 16 vCPUs (Intel Xeon).", "r²SCAN+SOC single point with independent-particle optics (10 atoms, 5×5×5 k-mesh, 30×30×30 k-mesh for the optics, 112 empty bands): 39 min on 32 vCPUs (Intel Xeon).", "r²SCAN single point with independent-particle optics (10 atoms, 5×5×5 k-mesh, 30×30×30 k-mesh for the optics, 56 empty bands): 3.3 min on 16 vCPUs (Intel Xeon).", "r²SCAN single point with independent-particle optics (10 atoms, 5×5×5 k-mesh, 56 empty bands, k·p interpolation between the k-points): 1.8 min on 4 vCPUs (Intel Xeon).", "Together these used 23 vCPU-hours."]}}